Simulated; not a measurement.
{"step": "CHN(CH)CHCHN* → CHN(C)CHCHN* + H*", "face": "CoSi₂(110)", "about": "Part of a network of reactions for the thermal atomic layer deposition of CoSi2 on itself. The slab was cut from the crystal at rev-vdW-DF2's lattice (a = 5.349 Å), and is 7.6 Å thick, with its lowest 60% of atoms held and Co and Si outermost. In rev-vdW-DF2 its surface energy is 16% above that of the lowest face that was tried, (111), at chemical potentials midway between those of the film's equilibria with its two neighbouring solids. In rev-vdW-DF2's tests of this slab with Cl, CO and an adatom, a finer k-mesh than the energies' moved an energy of adsorption by up to 0.03 eV (1.8%), a wider cell (where the site was the same) by 0.02 eV (1.3%), and more held layers by 0.03 eV (1.8%), where the percentages are of those energies' mean size.", "method": "Plane-wave PAW DFT in our DFT code. rev-vdW-DF2 made the structures and vibrations, from starts that learned potentials proposed, and r²SCAN+rVV10, optB88-vdW and RPBE are single points on those structures. optB88-vdW is close kin to rev-vdW-DF2, so their agreement shows little, and RPBE has no dispersion, so it binds large fragments too weakly. A star marks what is adsorbed. Each fragment is alone in its cell on a clean face, where a film that grows is crowded and rough. Energies are electronic, with no zero-point energy unless they say so. The slab is Co30Si60, with its lowest 54 atoms held, in a cell of 1.21 nm² by 25 Å, with a dipole correction. Its k-mesh is 2×2 shifted for structures and 3×3 shifted for energies, which are extrapolated from a Gaussian smearing of 0.2 eV. Each energy had a search for lower electronic states. rev-vdW-DF2's also tested for a magnet, and the other methods have spin only where it found one. Wavenumbers are with the slab held still, so by the reduced mass the stretch of a bond to one of its atoms is too low, by up to about half where that atom is much the lighter. Reactants and products are each at their lowest found, and apart, from runs that aren't among those timed here. Atoms count as bonded within 1.22 times the sum of their covalent radii plus 0.1 Å, and hollows of different stacking aren't told apart.", "search": "The learned potential PET-MAD began 18 scans and 40 guesses with the bonds half made, and refined the lowest, which it also tried at 24 other places. Another learned potential climbed from 32 copies of the lowest tops. DFT tried 3 of the lowest paths, and a lower one may exist. Moves between sites and conformers are taken to be faster than the step. One calculator jumped between all these structures, which is the likely cause of any warning on its trajectory's energy.", "known_errors": ["Against 15 barriers of small molecules on Ru, Rh, Ir and NiAl, derived from measurements (three are those of functionals that match molecular beams, one of them RPBE), the mean absolute error was 0.41 eV (46% of the mean size) in rev-vdW-DF2, 0.50 (55%) in r²SCAN+rVV10, 0.35 (39%) in optB88-vdW and 0.16 (18%) in RPBE. On average rev-vdW-DF2 put the 7 from the gas 0.56 eV (77%) too low, the 5 splittings on the surface 0.29 eV (31%) too low and the 3 recombinations 0.28 eV (22%) too high. In rev-vdW-DF2, 29 differences between them of over 0.2 eV (0.87 on average) were 58% off, and 86% had the right sign. So rev-vdW-DF2 missed our pass mark (0.2 eV and 25%, with differences under 50% off and 85% right in sign). RPBE met it. Trends between faces are barely tested. No measured case had a halogen, a precursor or a large ligand, or was on Mo or a silicide.", "A random 162 steps were searched again on PET-MAD alone, about three times as hard and from another seed. In rev-vdW-DF2 its top was over 0.1 eV lower (about 14% of a typical barrier) in 24, and that much higher in 11. Only 10 of the lower ones were converged saddles that lead to the products, and those were at most 0.5 eV lower.", "As a test of the program alone, VASP made r²SCAN+rVV10 single points on the same structures for 1099 steps of smaller fragments without spin. Its barriers differed from our DFT code's by a mean 0.004 eV (0.6% of their mean size), and by at most 0.03."], "outcome": "The top is a saddle that was converged on DFT's forces, with a negative curvature along its mode. DFT relaxations from its two sides gave the structures before and after it. Those could stop at 0.05 eV/Å, so either may be a shelf and no true minimum.", "top_above_the_reactants_eV": {"rev-vdW-DF2": 0.91, "r²SCAN+rVV10": 0.94, "optB88-vdW": 0.97, "RPBE": 0.98, "range": "0.07 eV, 7% of their mean size (0.06 eV without RPBE)"}, "reaction_energy_eV": {"rev-vdW-DF2": 0.21, "r²SCAN+rVV10": 0.05, "optB88-vdW": 0.22, "RPBE": 0.55, "range": "0.50 eV, 194% of their mean size (0.17 eV without RPBE)", "signs": "agree"}, "rates": {"about": "By transition-state theory, at kT/h over the highest in free energy of the top and the two sides, with no tunnelling, diffusion or count of equivalent paths. Where two fragments meet, a constant is per site, and is to be multiplied by both coverages. The adsorbate's atoms vibrate harmonically on a rigid slab, with imaginary modes and those under 50 cm⁻¹ raised to that, which understates the entropy of what is loosely bound.", "°C": [200, 300, 400], "forward": {"rev-vdW-DF2_zero_point_change_to_the_top_eV": -0.13, "rev-vdW-DF2_prefactor_over_the_top_at_300_°C_per_s": "8.2e+12", "log10_rate_constant_per_s": {"rev-vdW-DF2": [4.5, 6.0, 7.1], "r²SCAN+rVV10": [4.3, 5.8, 6.9], "optB88-vdW": [3.9, 5.5, 6.7], "RPBE": [3.8, 5.4, 6.6], "range": [0.7, 0.6, 0.5], "range_without_RPBE": [0.6, 0.5, 0.4]}}, "backward": {"rev-vdW-DF2_zero_point_change_to_the_top_eV": -0.03, "rev-vdW-DF2_prefactor_over_the_top_at_300_°C_per_s": "2.2e+13", "log10_rate_constant_per_s": {"rev-vdW-DF2": [6.1, 7.4, 8.3], "r²SCAN+rVV10": [4.2, 5.9, 7.0], "optB88-vdW": [5.6, 7.0, 8.0], "RPBE": [8.9, 9.8, 10.4], "range": [4.7, 3.9, 3.4], "range_without_RPBE": [1.9, 1.5, 1.3]}}}, "in_rev-vdW-DF2": {"apart": {"CHN(CH)CHCHN*": "C to 1 Co and 1 Si (×2); N to 2 Si", "CHN(C)CHCHN*": "C to 1 Co and 2 Si; C to 1 Co and 1 Si; C to 1 Co (×2); N to 1 Co and 2 Si", "H*": "H to 1 Co and 1 Si"}, "along_the_path": {"before": {"eV_against_the_top_on_the_structures_mesh": -0.93, "parting_C4–H5_Å": 1.1, "bonded": "C to 1 Co and 1 Si (×2); N to 2 Si"}, "top": {"eV_against_the_top_on_the_structures_mesh": 0.0, "parting_C4–H5_Å": 1.8, "bonded": "C to 1 Co and 1 Si (×2); H to 1 Co; N to 2 Si"}, "after": {"eV_against_the_top_on_the_structures_mesh": -0.34, "parting_C4–H5_Å": 2.97, "bonded": "C to 1 Co and 1 Si (×2); H to 1 Co and 1 Si; N to 2 Si"}}, "at_the_top": {"bonds_to_the_slab_Å": {"C1–Si(s)": [1.85], "C1–Co(s)": [2.18], "C4–Si(s)": [1.85], "C4–Co(s)": [1.87], "H5–Co(s)": [1.52], "N10–Si(s)": [1.77, 1.78]}, "own_bonds_Å": {"C1–N3": 1.45, "N3–C4": 1.33, "N3–C6": 1.44, "C6–C8": 1.34, "C8–N10": 1.4}, "bader_charge_e": -2.99, "bader_charges_e": {"C1": -0.53, "N3": -1.14, "C4": -0.27, "C6": 0.26, "C8": 0.4, "N10": -1.82}, "work_function_eV": {"clean": 5.09, "with_it": 4.47}, "d_band_centre_of_the_bonded_atoms_when_clean_eV": -1.17, "largest_move_of_a_slab_atom_Å": 0.26, "wavenumbers_cm-1": "665i 169 188 278 305 323 356 406 410 424 516 572 664 679 701 769 780 894 945 1067 1118 1194 1200 1316 1424 1609 1838 3009 3039 3104", "structure_Å": "C1 0.00 0.00 1.49; H2 -0.52 -0.38 2.38; N3 1.03 0.96 1.85; C4 2.13 1.06 1.12; H5 3.15 2.41 1.74; C6 0.67 1.93 2.85; H7 0.74 1.59 3.88; C8 0.27 3.14 2.46; H9 0.00 3.92 3.18; N10 0.16 3.42 1.09; Co(s) -1.61 0.49 0.12; Si(s) 0.21 -1.09 0.00; Co(s) 3.30 2.22 0.24; Si(s) 2.81 -0.14 -0.11; Si(s) -1.04 2.72 -0.02; Si(s) 1.49 3.62 -0.07"}}, "notes_on_the_results": {"doubts": ["CHN(C)CHCHN* moves an atom of the slab by 0.82 Å, so it doesn't simply lie on the face as that was cut."]}, "run_times": ["a search for a fragment's poses with the learned potential PET-MAD (100 atoms): 1,227 s on 16 vCPUs (Intel Xeon).", "a search for a step's saddles with the learned potential PET-MAD (100 atoms): 525 s on 16 vCPUs (Intel Xeon).", "rev-vdW-DF2 search for a saddle and its ends in our DFT code, with the learned potential PET-MAD choosing the steps (100 atoms): 973 s on 16 vCPUs (Intel Xeon).", "rev-vdW-DF2 relaxation of a slab in our DFT code (90 atoms): 25 s on 16 vCPUs (AMD EPYC).", "rev-vdW-DF2 single point on a slab in our DFT code, with a search for lower electronic states, 3 runs (90 to 100 atoms): 59 to 470 s each on 16 vCPUs (AMD EPYC, Intel Xeon).", "r²SCAN+rVV10 single point on a slab in our DFT code, with a search for lower electronic states, 2 runs (90 to 100 atoms): 132 to 147 s each on 16 vCPUs (AMD EPYC).", "optB88-vdW single point on a slab in our DFT code, with a search for lower electronic states, 2 runs (90 to 100 atoms): 53 to 154 s each on 16 vCPUs (AMD EPYC, Intel Xeon).", "RPBE single point on a slab in our DFT code, with a search for lower electronic states, 2 runs (90 to 100 atoms): 38 to 43 s each on 16 vCPUs (AMD EPYC).", "searches for saddles and their ends with a learned potential, and not DFT (100 atoms): 26 s on one shared H100.", "rev-vdW-DF2 force constants of an adsorbate by finite differences in our DFT code, 2 runs (100 atoms): 529 to 624 s each on 16 vCPUs (AMD EPYC, Intel Xeon)."]}